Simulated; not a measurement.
{"formula": "Bi2InTe4", "space_group": "R-3m", "property": "phonon-limited electrical resistivity", "method": {"name": "Harmonic phonons and their coupling to the electrons by linear response in PBEsol, with spin–orbit coupling, and then the Boltzmann equation, whose result our own script scales to the converged plasma energy", "program": "dft", "known_error": "In our tests on 16 heavy metals it gave 0.6 to 1.3 times the measured resistivities, and typically 0.85 times."}, "notes": ["The mesh of phonons stands for a supercell 17 Å wide. The electrons' smearing of 0.4 eV, with which the phonons were calculated, can hide a weak charge-density wave. For the sums over the Fermi surface, the phonons and their coupling were interpolated onto a much denser mesh.", "The resistivity that is given without an axis is the inverse of the conductivity's mean over directions, the mean free path is a mean too, and the plasma energy a root mean square.", "In our tests on 19 superconductors, which were without spin–orbit coupling, λ in PBEsol missed the value inferred from experiment by a factor of 1.4 on average.", "It's in PBEsol since we don't run r²SCAN's linear response with spin–orbit coupling."], "caution": "Some of these results are doubtful; see the notes after them.", "values": {"resistivity_300K_microohm_cm": 110, "resistivity_by_axis_300K_microohm_cm": {"a": 120, "c": 96}, "resistivity_rise_300K_percent_per_K": 0.34, "resistivity_77K_microohm_cm": 25, "resistivity_of_8nm_wire_along_best_of_three_axes_300K_microohm_cm": 110, "current_weighted_mean_free_path_300K_nm": 1.9, "drude_lifetime_300K_fs": 3.4, "electronic_thermal_conductivity_by_wiedemann_franz_300K_W_per_m_K": 6.7, "plasma_energy_eV": 3.6, "plasma_energy_by_axis_eV": {"a": 3.5, "c": 3.9}, "root_mean_square_fermi_speed_1e6_m_per_s": 0.47, "states_of_both_spins_at_fermi_level_per_eV_per_atom": 0.74, "electron_phonon_coupling_lambda": 1.25, "transport_electron_phonon_coupling": 1.28, "phonon_energy_below_which_half_of_the_transport_coupling_lies_meV": 8.8, "phonon_energy_below_which_half_of_the_resistivity_at_77K_lies_meV": 8.2}, "structure": {"cell": {"a": 4.366, "c": 42.356}, "sites": [["Bi", "6c", 0, 0, 0.4247], ["In", "3a", 0, 0, 0], ["Te", "6c", 0, 0, 0.1323], ["Te", "6c", 0, 0, 0.2912]], "relaxed_in": "r²SCAN+rVV10", "starting_structure": "a calculated one from the Alexandria database"}, "ground_state": {"method": "r²SCAN+rVV10", "program": "dft", "energy_above_hull_meV_per_atom": 35, "magnetic_order": "none"}, "notes_on_the_results": {"notes": ["The values aren't for the structure given, but for the one to which it relaxes again in PBEsol without dispersion forces or spin–orbit coupling, where its volume is 3.5% smaller, its cell's proportions change by 4% and its atoms move by up to 0.16 Å.", "The density of states is averaged over much less than 0.1 eV, and a mean over that range differs from it.", "In μΩ cm, the resistivity is 1207 times the transport coupling, λ_tr, over the square of the plasma energy in eV, times 0.99 for how fully 300 K excites the phonons, and times 0.94 for the rest: the current favours the states that scatter least, and the bands change within kT of the Fermi level. The rise with temperature and the value at 77 K are by Ziman's formula, which at 77 K lay 10 to 80% above the full Boltzmann equation in our tests.", "The mean free path is so short that a real crystal's resistivity would begin to saturate, below the value given. The wire is a square one along c, the best of three directions at right angles, whose walls scatter every electron diffusely. Wires in other directions may differ: in our two tests on cubic metals, they gave up to 7% more in NiAl, and about twice as much in ReO₃.", "The mean free path isn't scaled to the converged plasma energy, and its convergence with the mesh for the Fermi surface wasn't checked. With an eighth of the points on the mesh for the Fermi surface, the resistivity comes out within 1%, and the wire's differs by 1%. The density of states on the mesh for the Fermi surface is 3% above the converged one, so λ is probably about as much too high. The figure that is given for the states at the Fermi level is the converged one, and not the mesh's. The phonons' own mesh wasn't refined. At q = (0, 0, 1.5) and q = (0.5, 0, 0.5) in the reciprocal axes of the cell that is given, where a distortion would double the primitive cell, the phonons are merely interpolated, so an instability there could be missed.", "The Fermi level lies on a narrow peak, where the density of states is 63% above its mean over about 0.2 eV either way. The smeared phonons don't feel that peak, and scattering would wash it out, so λ may be too high.", "The remaining notes are on the crystal's structure and ground state.", "Spin–orbit coupling takes the ground state's density of states at the Fermi level from 0.51 to 0.67 per eV per atom. So large a change may come from a sharp peak, and is then unreliable."]}, "run_times": {"this_property": ["PBEsol single point (7 atoms, 49 k-points): 4 s on 4 vCPUs (AMD EPYC).", "PBEsol relaxation (7 atoms, 196 k-points, 8 steps): 14 s on 4 vCPUs (AMD EPYC).", "PBEsol relaxation (7 atoms, 432 k-points, 6 steps): 7 s on 16 vCPUs (AMD EPYC).", "PBEsol+SOC DFPT electron–phonon coupling with its ground state, Boltzmann resistivity and Eliashberg equations (7 atoms, 128 k-points, 16-point q-mesh, 3,456-point fine k- and q-mesh): 20 min on 60 vCPUs (AMD EPYC).", "Together these used 20 vCPU-hours."]}}